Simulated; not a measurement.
{"material": "amorphous SiO₂/largely crystalline HfO₂ with an oxide layer of 75% Zr and 25% Dy", "family": "dipole layers between amorphous silica and largely crystalline hafnia", "design": {"dopant": "Dy", "codopant": "Zr", "share": 75}, "added_cations_1e14_per_cm2": {"Dy": 1.81, "Zr": 5.44}, "method": "Learned potentials made this structure. NEP89 quenched the two films, and PET-MAD relaxed them, and then, with every mass set to 25 u, melted the middle of the stack at 5000 K, held it at 3200 K for 4.5 ps, cooled it to 1400 K in 9 ps and then to 100 K, and relaxed it. r²SCAN in our DFT code at 500 eV (PAW, Γ point, dipole correction) then relaxed it for up to 12 steps, towards 0.12 eV/Å. Atoms tagged 0 stayed where the potentials put them, and those tagged 2 moved as one body. The undoped stacks' and crystalline oxides' values were calculated beforehand in our DFT code, with the same PAW files. A threshold shift is the vacuum step of a blank, which is the same stack with a layer of HfO₂, less this stack's. The learned potential is poor for open 4f shells, so it melted Y in place of Dy, and only the DFT relaxation tells the two apart. There Dy is trivalent, with its 4f electrons held in the core, so their levels are left out of the gap.", "check_against_measurements": "This method missed its check: for six elements, differences between mean shifts were 0.32 V off, where 0.25 was allowed and predicting no change gives 0.44. That supports a large change's direction, and not its size. The other quantities are unchecked. Measured with Dy alone, in other stacks: about −0.25 V from a 1 nm cap, of which an unknown share reached the interface (Van Elshocht et al., Journal of Vacuum Science and Technology B 27, 209, 2009). No measured shift was compared for Zr.", "limits": "There is no silicon channel, gate metal or fixed charge, and the layer was put at the interface by hand. The potentials have no explicit long-range electrostatics. PET-MAD's energies favour large dipoles more than r²SCAN's do, so it probably exaggerates differences between layers. The slab's free faces can set its gap. The melt's height is fixed by an assumed volume for each oxide, which the added thickness mostly repeats.", "note": "This is one small glass. Its step scatters from glass to glass by 0.6 to 1.2 V, depending on the layer, so only the mean of many is a prediction. A state's shares are as our DFT code divides it among the atoms, and another division would give other shares.", "caution": "Some of these results are doubtful; see the notes after them.", "zero_of_the_shifts": "The blank only adds HfO₂ to HfO₂, which should shift nothing, yet its vacuum step lies 0.26 ± 0.05 V from that of the stack with no layer, for an unknown cause. So the zero of these shifts is unsure by about that much, and those from the blank were mostly more negative than the measured ones. This layer's mean shift is negative from the blank and positive from the stack with no layer, so the calculation doesn't show which way it moves a threshold.", "threshold_shift_of_all_cells_V": {"mean": -0.199, "standard_error": 0.063, "cells": 128, "mean_from_the_stack_with_no_layer": 0.065}, "r2SCAN": {"vacuum_step_hafnia_less_silica_eV": -0.791, "slab_gap_eV": 4.198, "highest_filled_state_shares": {"Si": 0.0, "O": 0.95, "Hf": 0.05, "Zr": 0.0, "Dy": 0.0}, "lowest_empty_state_shares": {"Si": 0.01, "O": 0.34, "Hf": 0.12, "Zr": 0.53, "Dy": 0.01}, "threshold_shift_V": -1.042, "largest_force_left_eV_per_angstrom": 0.204, "dopants": {"Dy": {"effective_coordination_number": 5.6, "oxygen_bond_angstrom": 2.3, "share_of_its_oxygens_on_Si": 0.27, "share_of_its_oxygens_on_Hf": 0.55}, "Zr": {"effective_coordination_number": 5.85, "oxygen_bond_angstrom": 2.115, "share_of_its_oxygens_on_Si": 0.36, "share_of_its_oxygens_on_Hf": 0.57}}, "Si_O_Si_bridges": 43, "oxygens_on_one_Si": 10, "O_O_bonds": 0}, "structure_from_the_learned_potentials": {"cell_angstrom": [10.5, 10.5, 29.0], "elements": "Si O O O O Si O Si O O O O O O O O Si O O O O Si Si O Si Si Si Si O O O O O O O O O Si O O O Si Si O O O Si O Si Si Si Si O O Si O O O O O O O Si Si O O Si Si O Si O O Hf O O O Hf O O Hf O Hf Hf Hf O O O Hf Hf Hf O O O O O O O O O O O Hf O Hf Hf O O O Hf Hf O Hf O Hf O O O O O Hf Hf O O O O O Hf O O O O Hf Hf O Hf O O O O O O O Hf Hf O Zr Zr O O Dy Zr Zr O O O O Dy O O Zr O O O Zr O O O", "tags": "11111001100110100000000001110111011111111100100110011011011010110000000121211111112121121212121212212222112111111121222221222111221221112222122211111111111111111111111", "positions_angstrom": [[3.731, 7.013, 12.737], [5.441, 3.111, 10.316], [7.857, 8.762, 12.573], [2.465, 7.18, 11.73], [4.07, 10.238, 10.381], [8.188, 0.898, 6.732], [1.486, 5.811, 5.083], [2.756, 0.35, 11.114], [10.286, 7.415, 11.646], [5.612, 6.841, 7.079], [10.018, 4.666, 8.342], [7.937, 3.16, 9.644], [9.538, 4.13, 13.906], [2.063, 1.444, 7.703], [8.906, 9.105, 10.197], [3.98, 1.221, 5.754], [5.26, 0.381, 6.325], [0.76, 6.857, 7.398], [5.217, 0.581, 7.925], [10.128, 4.132, 5.836], [8.543, 2.496, 7.058], [6.962, 6.324, 7.878], [1.515, 7.2, 5.992], [6.756, 0.891, 5.92], [4.861, 9.972, 9.034], [1.073, 6.391, 11.345], [9.294, 2.478, 10.253], [9.781, 1.021, 12.734], [9.312, 0.175, 5.758], [3.313, 1.882, 11.351], [6.95, 4.582, 11.814], [0.994, 5.097, 12.368], [3.102, 7.544, 6.206], [10.173, 9.965, 12.422], [8.876, 1.127, 14.074], [2.37, 10.134, 12.465], [6.296, 9.443, 9.667], [10.482, 3.819, 12.616], [1.59, 0.146, 10.003], [10.263, 1.707, 9.166], [6.56, 5.416, 9.229], [4.867, 2.26, 11.596], [1.259, 4.335, 5.796], [4.125, 8.691, 8.34], [1.258, 5.896, 9.779], [7.865, 5.227, 7.012], [2.407, 1.551, 6.072], [4.851, 5.985, 12.151], [5.678, 4.802, 12.872], [0.943, 5.465, 8.219], [9.067, 4.085, 7.091], [7.775, 9.163, 9.051], [3.113, 6.076, 16.477], [0.387, 9.993, 7.622], [9.298, 8.755, 11.738], [0.45, 2.2, 12.822], [1.448, 0.438, 5.377], [8.845, 1.432, 11.435], [4.999, 3.287, 12.875], [7.754, 7.709, 8.311], [9.907, 3.728, 11.087], [8.077, 10.421, 8.077], [6.744, 4.118, 10.216], [2.166, 6.524, 15.221], [0.643, 8.482, 5.439], [5.111, 9.277, 6.0], [0.287, 9.986, 5.999], [4.492, 8.036, 6.884], [2.027, 2.975, 5.339], [0.948, 0.635, 8.623], [1.867, 4.512, 7.299], [0.71, 5.842, 15.393], [8.562, 9.779, 22.379], [0.489, 2.827, 16.32], [4.681, 9.772, 23.865], [3.735, 2.763, 20.36], [10.13, 1.094, 19.749], [0.85, 9.778, 19.914], [3.154, 9.92, 16.488], [2.342, 6.263, 18.566], [8.797, 6.192, 20.142], [5.064, 8.005, 19.761], [0.727, 1.017, 23.476], [2.358, 9.771, 18.448], [7.446, 1.03, 22.096], [8.796, 9.843, 20.134], [6.441, 8.02, 18.133], [5.978, 1.025, 23.489], [7.634, 6.291, 18.391], [3.319, 6.263, 22.385], [3.554, 9.89, 20.173], [1.872, 9.765, 23.903], [8.959, 2.776, 20.34], [4.681, 6.266, 23.866], [0.854, 4.745, 17.97], [1.873, 6.262, 23.903], [3.527, 8.001, 18.476], [7.126, 6.278, 23.917], [1.876, 2.763, 23.902], [8.711, 6.22, 16.462], [4.731, 4.522, 21.901], [0.729, 8.015, 23.48], [4.727, 1.02, 21.904], [0.728, 4.515, 23.479], [1.868, 2.835, 17.811], [6.123, 2.801, 19.53], [4.684, 2.774, 23.858], [6.091, 4.775, 17.674], [7.22, 2.751, 17.81], [10.297, 8.036, 19.811], [8.655, 4.307, 18.216], [4.875, 1.064, 19.771], [3.487, 4.442, 18.31], [10.1, 4.452, 19.743], [9.974, 1.029, 21.892], [0.886, 2.768, 19.637], [9.978, 8.024, 21.896], [4.731, 8.014, 21.907], [9.931, 9.778, 23.85], [5.978, 4.525, 23.491], [8.564, 6.278, 22.384], [3.57, 6.185, 20.243], [7.449, 8.026, 22.099], [7.127, 2.776, 23.911], [7.124, 9.776, 23.908], [8.391, 2.775, 16.024], [4.877, 4.457, 19.81], [6.088, 9.805, 19.942], [2.2, 1.015, 22.088], [9.932, 6.273, 23.858], [8.686, 1.276, 18.227], [8.562, 2.779, 22.38], [3.317, 9.766, 22.386], [0.857, 6.293, 19.981], [7.572, 9.749, 18.424], [8.721, 9.815, 16.578], [9.976, 4.527, 21.895], [2.205, 8.013, 22.095], [7.449, 4.532, 22.1], [2.201, 4.514, 22.09], [3.435, 1.211, 18.261], [9.934, 2.775, 23.852], [5.98, 8.022, 23.494], [3.317, 2.766, 22.381], [6.106, 0.753, 17.837], [9.778, 4.514, 15.994], [2.325, 9.978, 14.492], [6.102, 6.18, 19.854], [1.713, 8.057, 15.038], [7.022, 2.318, 14.292], [4.439, 1.037, 16.285], [9.76, 1.061, 16.221], [5.86, 2.698, 16.157], [5.85, 1.031, 12.094], [0.814, 0.829, 17.889], [5.912, 4.898, 14.477], [10.046, 8.047, 16.293], [8.937, 7.988, 18.337], [4.513, 8.401, 13.15], [6.098, 9.74, 13.036], [3.359, 2.936, 16.269], [0.558, 10.447, 15.2], [6.25, 0.203, 14.702], [4.644, 4.492, 16.279], [3.176, 6.151, 14.01], [1.048, 8.014, 17.964], [3.718, 0.899, 14.474]]}, "structure_after_r2SCAN": {"cell_angstrom": [10.5, 10.5, 29.0], "elements": "Si O O O O Si O Si O O O O O O O O Si O O O O Si Si O Si Si Si Si O O O O O O O O O Si O O O Si Si O O O Si O Si Si Si Si O O Si O O O O O O O Si Si O O Si Si O Si O O Hf O O O Hf O O Hf O Hf Hf Hf O O O Hf Hf Hf O O O O O O O O O O O Hf O Hf Hf O O O Hf Hf O Hf O Hf O O O O O Hf Hf O O O O O Hf O O O O Hf Hf O Hf O O O O O O O Hf Hf O Zr Zr O O Dy Zr Zr O O O O Dy O O Zr O O O Zr O O O", "tags": "11111001100110100000000001110111011111111100100110011011011010110000000121211111112121121212121212212222112111111121222221222111221221112222122211111111111111111111111", "positions_angstrom": [[4.031, 7.031, 12.416], [5.444, 3.235, 10.065], [7.998, 8.907, 12.414], [2.666, 7.223, 11.539], [4.115, 10.206, 10.41], [8.188, 0.898, 6.732], [1.486, 5.811, 5.083], [2.821, 0.45, 11.042], [10.428, 7.432, 11.568], [5.612, 6.841, 7.079], [10.018, 4.666, 8.342], [7.994, 3.106, 9.56], [9.814, 3.955, 13.667], [2.063, 1.444, 7.703], [9.015, 9.085, 10.053], [3.98, 1.221, 5.754], [5.26, 0.381, 6.325], [0.76, 6.857, 7.398], [5.217, 0.581, 7.925], [10.128, 4.132, 5.836], [8.543, 2.496, 7.058], [6.962, 6.324, 7.878], [1.515, 7.2, 5.992], [6.756, 0.891, 5.92], [4.861, 9.972, 9.034], [1.234, 6.454, 11.247], [9.354, 2.519, 10.214], [10.228, 1.008, 12.499], [9.312, 0.175, 5.758], [3.379, 1.978, 11.1], [7.117, 4.402, 11.699], [1.217, 5.128, 12.207], [3.102, 7.544, 6.206], [10.417, 9.972, 12.079], [9.651, 1.082, 13.993], [2.445, 10.359, 12.454], [6.313, 9.442, 9.656], [10.765, 3.817, 12.358], [1.654, 0.145, 9.961], [10.266, 1.67, 9.16], [6.637, 5.446, 9.221], [4.9, 2.438, 11.387], [1.259, 4.335, 5.796], [4.125, 8.691, 8.34], [1.361, 5.914, 9.712], [7.865, 5.227, 7.012], [2.407, 1.551, 6.072], [5.298, 6.185, 11.823], [5.82, 4.856, 12.641], [0.943, 5.465, 8.219], [9.067, 4.085, 7.091], [7.786, 9.157, 9.028], [3.746, 5.869, 16.075], [0.387, 9.993, 7.622], [9.409, 8.78, 11.596], [0.843, 2.228, 12.376], [1.448, 0.438, 5.377], [8.974, 1.586, 11.54], [4.843, 3.549, 12.578], [7.754, 7.709, 8.311], [10.043, 3.811, 10.898], [8.077, 10.421, 8.077], [6.819, 4.094, 10.091], [2.739, 6.228, 14.854], [0.643, 8.482, 5.439], [5.111, 9.277, 6.0], [0.287, 9.986, 5.999], [4.492, 8.036, 6.884], [2.027, 2.975, 5.339], [0.948, 0.635, 8.623], [1.867, 4.512, 7.299], [1.33, 5.506, 14.993], [9.405, 9.644, 21.994], [1.229, 2.617, 15.966], [5.524, 9.638, 23.48], [4.524, 2.639, 19.967], [10.937, 0.953, 19.393], [1.668, 9.63, 19.566], [3.9, 9.84, 16.121], [3.098, 6.132, 18.176], [9.618, 6.074, 19.775], [5.834, 7.883, 19.374], [1.57, 0.883, 23.091], [3.14, 9.631, 18.086], [8.29, 0.896, 21.71], [9.62, 9.707, 19.774], [7.196, 7.891, 17.776], [6.822, 0.89, 23.104], [8.394, 6.178, 18.072], [4.162, 6.128, 22.0], [4.367, 9.73, 19.78], [2.716, 9.63, 23.518], [9.777, 2.638, 19.959], [5.525, 6.132, 23.481], [1.555, 4.599, 17.565], [2.717, 6.128, 23.518], [4.296, 7.852, 18.061], [7.97, 6.144, 23.532], [2.72, 2.629, 23.517], [9.406, 6.101, 16.166], [5.575, 4.388, 21.516], [1.573, 7.881, 23.095], [5.571, 0.886, 21.519], [1.572, 4.381, 23.094], [2.636, 2.623, 17.418], [6.913, 2.658, 19.23], [5.528, 2.64, 23.473], [6.812, 4.636, 17.407], [7.946, 2.609, 17.497], [11.093, 7.899, 19.435], [9.414, 4.187, 17.903], [5.652, 0.946, 19.387], [4.213, 4.262, 17.916], [10.901, 4.312, 19.388], [10.818, 0.895, 21.507], [1.69, 2.641, 19.245], [10.822, 7.889, 21.511], [5.575, 7.88, 21.522], [10.775, 9.644, 23.465], [6.821, 4.39, 23.106], [9.408, 6.144, 21.999], [4.369, 6.045, 19.828], [8.293, 7.892, 21.714], [7.97, 2.642, 23.526], [7.967, 9.642, 23.523], [9.132, 2.69, 15.814], [5.659, 4.335, 19.426], [6.876, 9.693, 19.562], [3.044, 0.881, 21.703], [10.776, 6.139, 23.472], [9.447, 1.116, 17.902], [9.406, 2.645, 21.995], [4.161, 9.632, 22.001], [1.665, 6.144, 19.606], [8.354, 9.613, 18.09], [9.35, 9.666, 16.24], [10.819, 4.392, 21.51], [3.048, 7.879, 21.71], [8.292, 4.397, 21.715], [3.044, 4.38, 21.704], [4.223, 1.073, 17.88], [10.778, 2.64, 23.467], [6.823, 7.888, 23.108], [4.16, 2.632, 21.996], [6.856, 0.667, 17.442], [10.474, 4.352, 15.908], [2.986, 9.637, 14.239], [6.895, 6.075, 19.534], [2.291, 7.772, 14.758], [7.973, 2.56, 13.964], [5.294, 0.924, 15.833], [10.493, 0.875, 15.943], [6.61, 2.676, 15.805], [5.982, 1.28, 11.796], [1.601, 0.674, 17.568], [6.272, 4.894, 14.196], [10.723, 7.961, 15.947], [9.686, 7.881, 18.001], [4.586, 8.455, 12.987], [6.21, 10.069, 12.855], [4.099, 2.686, 15.819], [1.208, 10.05, 15.072], [6.992, 0.474, 14.39], [5.321, 4.32, 16.001], [3.632, 5.936, 13.557], [1.797, 7.869, 17.608], [4.593, 0.4, 13.976]]}, "notes_on_the_results": {"known_limit": "Where our DFT code holds a lanthanide's 4f shell in the core, it uses pslibrary's PAW files with an added f projector. That projector was set by agreement with VASP, so a repeat in VASP isn't wholly independent. "}, "run_times": ["melt and quench of 2 cells with the learned potential PET-MAD, 64 runs (167 atoms): 2,020 to 5,222 s each on 4 vCPUs (AMD EPYC, Intel Xeon).", "r²SCAN relaxation in our DFT code, 128 runs (167 atoms): 122 to 805 s each on 16 vCPUs (AMD EPYC, Intel Xeon).", "HSE06 single point in our DFT code, 4 runs (167 atoms): 458 to 646 s each on 16 vCPUs (AMD EPYC)."]}